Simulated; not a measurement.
{"formula": "Sr2Cu2ZrS5", "space_group": "C2/m", "property": "Bader charges", "method": {"name": "r²SCAN, with Bader's analysis of the density", "program": "our DFT code", "known_error": "In our tests on over 100 crystals, our DFT code's and VASP's mean charges of an element differed by 0.01 e in the median, and by about 0.3 e at most, in perchlorates, where our DFT code's match a calculation with all the electrons."}, "notes": ["Sites are numbered by element in the order of the structure's list, and are given only where an element's atoms differ by 0.05 e or more.", "A Bader charge is not an oxidation state: in a salt it's usually smaller, and in an alloy it also counts how the atoms share the space.", "Our own script averages the atoms' charges, and gives any maximum of the density on a bond between two like atoms of a non-metal or metalloid to those atoms.", "The remaining notes are on the crystal's structure and ground state.", "r²SCAN puts Cu's and Ag's filled d levels too high, so such a compound's gap is typically 0.6 to 1.1 eV too narrow, and can close."], "values": {"mean_charges_e": {"Sr": 1.55, "Cu": 0.47, "Zr": 2.15, "S": -1.24}, "charges_of_unlike_sites_e": {"S1": -1.29, "S2": -1.2, "S3": -1.25}, "mean_basin_volumes_Å3": {"Sr": 18.4, "Cu": 12.8, "Zr": 12.7, "S": 26.4}}, "structure": {"cell": {"a": 13.078, "b": 3.877, "c": 9.118, "beta": 116.47}, "sites": [["Sr", "4i", 0.1741, 0, 0.7021], ["Cu", "4i", 0.4444, 0, 0.7079], ["Zr", "2a", 0, 0, 0], ["S", "2d", 0, 0.5, 0.5], ["S", "4i", 0.1536, 0, 0.3011], ["S", "4i", 0.385, 0, 0.057]], "relaxed_in": "r²SCAN", "starting_structure": "a calculated one, made by putting other elements into a structure from the Materials Project or the Crystallography Open Database and relaxing it with the learned potential PET-OMat"}, "ground_state": {"method": "r²SCAN", "program": "our DFT code", "energy_above_hull_meV_per_atom": 0, "magnetic_order": "none"}, "run_times": {"this_property": ["Our DFT code, r²SCAN single point with Bader charges (10 atoms, 200 k-points): 11 s on 4 vCPUs (AMD EPYC)."]}}